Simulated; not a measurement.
{"formula": "MgZrCl6", "space_group": "P-31c", "property": "phonon spectrum", "method": {"name": "harmonic phonons by finite displacements in r²SCAN+rVV10", "program": "The DFT code for the forces and phonopy 4.13 for the interpolation, with our own scripts for the force constants and sums", "known_error": "In our tests of r²SCAN on insulators without moments, the highest optical frequency at Γ, without any longitudinal shift, was typically 1.3% from the measured one (91 crystals) and the entropy at 298 K 1.2% (62), with nine in ten within about 6 and 4%, but one soft polar mode was 30% too low."}, "notes": ["The force constants are from frozen waves at 4 distinct wavevectors, on a superlattice that is at least 12 Å across.", "The LO–TO splitting is from Born charges and ε∞ found by perturbation theory with r²SCAN.", "The sums over the modes are given whether or not the crystal survives to each temperature, and leave out anharmonicity and thermal expansion.", "An instability between the calculated wavevectors could be missed, as could a weak one to a uniform strain.", "The Debye temperature is that of a Debye spectrum with the same mean frequency, and can lie far from the usual one, which rests on the sound waves.", "The dispersion's lines are in the reciprocal axes of the conventional cell, and run from Γ up to the wave that doubles the primitive cell. A point with * is interpolated, which is least sure for the lowest branches, and can make a real mode imaginary. At ζ = 0 the longitudinal modes have their shift for that direction.", "The remaining notes are on the crystal's structure and ground state.", "The gap of a halide in r²SCAN+rVV10 is typically 25 to 35% too narrow, by our tests."], "caution": "Some of these results are doubtful; see the notes after them.", "structure": {"cell": {"a": 6.328, "c": 11.719}, "sites": [["Mg", "2a", 0, 0, 0.25], ["Zr", "2c", "1/3", "2/3", 0.25], ["Cl", "12i", 0.0228, 0.3358, 0.1294]], "relaxed_in": "r²SCAN+rVV10", "starting_structure": "a calculated one, made by putting other elements into a structure from the Materials Project or the Crystallography Open Database and relaxing it with the learned potential PET-OMat"}, "values": {"has_imaginary_modes": false, "highest_frequency_cm-1": 386, "optical_frequencies_at_gamma_cm-1": [28, 28, 57, 85, 85, 87, 87, 97, 97, 99, 103, 119, 122, 124, 124, 126, 126, 160, 160, 164, 164, 176, 176, 178, 178, 227, 231, 247, 247, 249, 249, 251, 252, 273, 273, 276, 276, 320, 320, 321, 321, 323, 326, 343, 386], "frequencies_at_zone_boundary_cm-1": {"A": [19, 19, 19, 19, 39, 39, 86, 86, 86, 86, 98, 98, 102, 102, 121, 121, 125, 125, 125, 125, 162, 162, 162, 162, 177, 177, 177, 177, 229, 229, 248, 248, 248, 248, 251, 251, 274, 274, 274, 274, 321, 321, 321, 321, 324, 324, 385, 385], "M": [42, 42, 53, 56, 64, 70, 89, 89, 90, 94, 95, 97, 102, 104, 105, 107, 125, 126, 130, 132, 144, 148, 164, 168, 178, 179, 179, 181, 230, 230, 245, 246, 250, 250, 262, 264, 286, 290, 298, 300, 319, 323, 323, 326, 336, 344, 352, 352], "L": [42, 42, 54, 54, 66, 66, 90, 90, 92, 92, 96, 96, 103, 103, 106, 106, 125, 125, 132, 132, 146, 146, 166, 166, 178, 178, 180, 180, 230, 230, 245, 245, 250, 250, 263, 263, 287, 287, 303, 303, 317, 317, 324, 324, 340, 340, 352, 352]}, "dispersion_cm-1": {"(ζ, 0, 0)": {"ζ = 0": [0, 0, 0, 28, 28, 57, 85, 85, 87, 87, 97, 97, 99, 103, 119, 122, 124, 124, 126, 140, 160, 161, 164, 164, 176, 177, 178, 178, 227, 231, 247, 247, 249, 251, 252, 262, 273, 273, 276, 316, 320, 320, 321, 323, 326, 343, 362, 386], "ζ = 1/4*": [23, 25, 41, 55, 59, 67, 80, 81, 88, 89, 93, 94, 98, 99, 112, 115, 128, 130, 134, 142, 150, 152, 161, 163, 177, 178, 178, 180, 229, 231, 246, 248, 250, 251, 259, 263, 277, 282, 284, 308, 322, 322, 326, 329, 334, 337, 360, 362], "ζ = 1/2": [42, 42, 53, 56, 64, 70, 89, 89, 90, 94, 95, 97, 102, 104, 105, 107, 125, 126, 130, 132, 144, 148, 164, 168, 178, 179, 179, 181, 230, 230, 245, 246, 250, 250, 262, 264, 286, 290, 298, 300, 319, 323, 323, 326, 336, 344, 352, 352]}, "(ζ, ζ, 0)": {"ζ = 0": [0, 0, 0, 28, 28, 57, 85, 85, 87, 87, 97, 97, 99, 103, 119, 122, 124, 124, 126, 140, 160, 161, 164, 164, 176, 177, 178, 178, 227, 231, 247, 247, 249, 251, 252, 262, 273, 273, 276, 316, 320, 320, 321, 323, 326, 343, 362, 386], "ζ = 1/3*": [57, 57, 64, 69, 75, 75, 81, 81, 84, 84, 85, 89, 99, 101, 102, 102, 132, 133, 133, 138, 146, 146, 157, 157, 181, 181, 184, 184, 229, 229, 249, 250, 250, 250, 269, 269, 281, 281, 293, 300, 319, 319, 327, 327, 329, 344, 355, 355], "ζ = 1/2": [42, 42, 53, 56, 64, 70, 89, 89, 90, 94, 95, 97, 102, 104, 105, 107, 125, 126, 130, 132, 144, 148, 164, 168, 178, 179, 179, 181, 230, 230, 245, 246, 250, 250, 262, 264, 286, 290, 298, 300, 319, 323, 323, 326, 336, 344, 352, 352]}, "(0, 0, ζ)": {"ζ = 0": [0, 0, 0, 28, 28, 57, 85, 85, 87, 87, 97, 97, 102, 103, 119, 122, 124, 124, 126, 126, 160, 160, 164, 164, 176, 176, 178, 178, 227, 231, 247, 247, 249, 249, 251, 252, 273, 273, 276, 276, 320, 320, 321, 321, 323, 326, 385, 386], "ζ = 1/4*": [10, 10, 21, 25, 25, 52, 85, 85, 86, 86, 98, 98, 102, 103, 120, 121, 124, 124, 126, 126, 161, 161, 163, 163, 176, 176, 178, 178, 228, 231, 248, 248, 248, 248, 251, 252, 273, 273, 275, 275, 320, 320, 321, 321, 323, 325, 385, 386], "ζ = 1/2": [19, 19, 19, 19, 39, 39, 86, 86, 86, 86, 98, 98, 102, 102, 121, 121, 125, 125, 125, 125, 162, 162, 162, 162, 177, 177, 177, 177, 229, 229, 248, 248, 248, 248, 251, 251, 274, 274, 274, 274, 321, 321, 321, 321, 324, 324, 385, 385]}}, "density_of_states": {"bin_width_cm-1": 20, "percent_of_modes": [0, 2, 6, 5, 14, 6, 8, 6, 8, 3, 0, 4, 9, 5, 5, 4, 9, 4, 1, 0]}, "mean_frequency_cm-1": 186, "mean_frequency_by_element_cm-1": {"Mg": 238, "Zr": 175, "Cl": 179}, "debye_temperature_of_the_mean_frequency_K": 357, "widest_gap_cm-1": 43, "branch_groups": [{"branches": 24, "range_cm-1": [0, 168], "kinetic_energy_percent": {"Cl": 79, "Zr": 15}}, {"branches": 4, "range_cm-1": [176, 184], "kinetic_energy_percent": {"Cl": 86}}, {"branches": 2, "range_cm-1": [227, 231], "kinetic_energy_percent": {"Cl": 99}}, {"branches": 18, "range_cm-1": [245, 386], "kinetic_energy_percent": {"Cl": 65, "Mg": 23, "Zr": 12}}], "zero_point_energy_meV_per_atom": 34.6, "vibrational_free_energy_meV_per_atom": {"50 K": 34, "100 K": 30, "200 K": 11, "298 K": -18, "600 K": -151, "1000 K": -385}, "vibrational_entropy_J_per_K_mol_atoms": {"50 K": 4.2, "100 K": 11.7, "200 K": 24.2, "298 K": 33.0, "600 K": 49.7, "1000 K": 62.2}, "isochoric_heat_capacity_J_per_K_mol_atoms": {"50 K": 7.2, "100 K": 14.6, "200 K": 21.0, "298 K": 23.0, "600 K": 24.4, "1000 K": 24.8}, "isochoric_specific_heat_at_298_K_J_per_g_K": 0.56, "mean_on_site_force_constant_N_per_m": {"Mg": 93, "Zr": 242, "Cl": 85}, "rms_displacement_along_one_axis_at_298_K_Å": {"Mg": 0.149, "Zr": 0.136, "Cl": 0.156}, "rms_displacement_along_one_axis_at_0_K_Å": {"Mg": 0.064, "Zr": 0.044, "Cl": 0.062}, "rms_displacement_by_axis_at_298_K_Å": {"Mg": {"c": 0.162, "perpendicular to c": 0.142}, "Zr": {"c": 0.144, "perpendicular to c": 0.132}, "Cl": {"c": 0.154, "perpendicular to c": 0.157}}}, "ground_state": {"method": "r²SCAN+rVV10", "program": "dft", "energy_above_hull_meV_per_atom": 0, "magnetic_order": "none"}, "notes_on_the_results": {"notes": ["The optical frequencies at Γ are without the shift of the longitudinal modes, which takes none above the highest.", "The zone's boundary is listed only where a wave doubles the cell. The softest mode there has 64% of its kinetic energy on Cl and 28% on Zr, and moves the atoms mostly perpendicular to c.", "The displacements are rough, since they rest on long waves that slide layers, chains or molecules past one another."]}, "run_times": {"this_property": ["r²SCAN+rVV10 single point (16 atoms, 32 k-points): 16 s on 4 vCPUs (Intel Xeon).", "r²SCAN+rVV10 single point, 39 runs: from 5 s (16 atoms, 32 k-points) to 39 s (32 atoms, 16 k-points) on 16 vCPUs, summing to 11 min.", "r²SCAN DFPT permittivity and Born charges with their ground state (16 atoms, 32 k-points, further k-points of its own for the field's response): 18 s on 16 vCPUs (Intel Xeon).", "phonopy, phonon spectrum and thermal properties from given force constants (16 atoms): 3 s on 4 vCPUs (AMD EPYC).", "phonopy, phonon density of states from given force constants (16 atoms): 2 s on 4 vCPUs (AMD EPYC).", "phonopy, phonon dispersion from given force constants (16 atoms): 1 s on 4 vCPUs (AMD EPYC).", "Together these used 3.0 vCPU-hours."]}}